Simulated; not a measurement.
{"formula": "Cu2Au4ZnIn", "space_group": "R-3m", "property": "optical response and colour of a metal", "method": {"name": "r²SCAN", "program": "dft", "known_error": "In our tests on 21 metals, its reflectance near 633 nm missed the measured one by 4 percentage points in the median, but by 19 to 28 in copper, TiN and AuAl₂, and in an earlier test by 38 in VN."}, "notes": ["The spectrum is that of independent particles, without local fields or spin–orbit coupling. The free electrons' damping isn't calculated, but taken as 0.1 eV. The transitions between bands are smeared by 0.1 eV, and their lifetimes, which would smooth peaks and dips, are left out.", "A reflectance is a flat surface's at normal incidence, and the colour is that of its mirror reflection in daylight. They and ε are means over polarisations. The film is free-standing and has that mean ε, and the sunlight is AM1.5G. The sphere is far smaller than the wavelength, and a value for a range is a mean over photon energy. The dip is the lowest clear local minimum from 390 to 750 nm, and its place is only rough.", "r²SCAN puts the filled d bands of Cu and Au too high, so any transitions from them begin too low, in a true metal by some tenths of an eV.", "The lowest plasmon is taken as the first energy at which ε₁ rises through zero with an ε₂ under 2, or under 5 if that zero is sharp."], "values": {"unscreened_plasma_energy_of_free_electrons_eV": 8.13, "least_unscreened_plasma_energy_over_polarisations_eV": 7.64, "polarisation_of_plasmon_and_onset": "none, as they are those of the mean ε", "lowest_plasmon_eV": null, "interband_onset_eV": null, "reflectance_percent": {"450 nm": 53, "550 nm": 57, "633 nm": 84, "650 nm": 87}, "permittivity_at_633_nm": {"ε1": -12, "ε2": 4.3}, "dip_in_reflectance": {"wavelength_nm": 510, "reflectance_percent": 49}, "interband_ε2": {"0.5 eV": 75, "0.75 eV": 28, "1 eV": 10, "1.25 eV": 5.2, "1.5 eV": 3.1, "2 eV": 3.5, "3 eV": 11, "5 eV": 5.3}, "plasmonic_quality_−ε1/ε2_at_633_nm": 2.9, "colour_CIELAB": {"L*": 83, "a*": 16, "b*": 9, "C*": 18}, "sunlight_absorbed_by_an_opaque_piece_percent": 19, "daylight_through_a_10_nm_film_percent": 48, "width_of_hyperbolic_range_eV": 0.0, "absorption_of_a_small_sphere_in_water_um2_per_um3": {"400 to 700 nm": 23, "700 to 1350 nm": 0.93}, "mean_interband_ε2_from_800_to_2500_nm": 19}, "structure": {"cell": {"a": 4.477, "c": 22.14}, "sites": [["Cu", "6c", 0, 0, 0.2485], ["Au", "6c", 0, 0, 0.1178], ["Au", "6c", 0, 0, 0.3699], ["Zn", "3a", 0, 0, 0], ["In", "3b", 0, 0, 0.5]], "relaxed_in": "r²SCAN", "starting_structure": "a calculated one from the Alexandria database"}, "ground_state": {"method": "r²SCAN", "program": "dft", "energy_above_hull_meV_per_atom": 33, "magnetic_order": "none"}, "notes_on_the_results": {"notes": ["The free electrons' plasma energy is 8.13 eV (8.4 across c and 7.6 along c). The mean ε₁ first rises through zero at 6.96 eV, but with an ε₂ of 3.5 that is too damped to count as a plasmon. With such a loss a zero counts only if its width is under a fifth of its energy, and this one's width is more than that energy. The mean ε has no plasmon up to 22 eV.", "Up to 8 eV, the mean ε₂ of the transitions between bands has a local peak of 12 at 2.8 eV. It is already over 1 at 0.3 eV, the lowest energy that is looked at, so no onset is given.", "At 633 nm, depending on the polarisation, it reflects 85% across c and 83% along c, a contrast of 2 points.", "Between 0.5 and 5 eV, a small sphere of it in water absorbs with its most prominent peak at 2.24 eV, where its cross-section for each volume is 35 μm² per μm³ and ε is −5.4 + 6.0i for the polarisation that absorbs most. By 5 eV that cross-section has risen further, to 85. The sphere's plasmon needs ε₁ near −3.5 and a small ε₂."]}, "run_times": {"this_property": ["r²SCAN single point with independent-particle optics (8 atoms, 500 k-points, 111 bands, k·p interpolation between the k-points): 79 s on 4 vCPUs (AMD EPYC)."]}}